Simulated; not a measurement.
{"formula": "Ni3Cu2Ga8", "space_group": "Cmmm", "property": "orbital make-up of the electronic states", "method": {"name": "r²SCAN, with Löwdin's projections of the states", "program": "our DFT code", "known_error": "In our tests on 61 crystals, our DFT code and VASP agreed within 0.05 eV on a centre and 1 point on a share nine times in ten, but another choice of orbitals often changes a share by 10 to 60% of itself, and typically moves a centre by 0.1 eV, or by 0.3 for an early metal's d and 0.7 for a metal's p."}, "notes": ["Our DFT code projects the states on free atoms' orbitals, made orthogonal by Löwdin's method, and our own script averages over energy, so counts and shares are approximate.", "A shell's centre is the mean energy of the middle 80% of its filled states, over all its element's atoms, and its marks are the means around their 10% and 90% points. Its count includes its share of the bonds, so a formally empty shell has one too.", "Energies are from the Fermi level, and states are counted down to −12 eV, or −17 for Ga 4s and Ga 4p. A shell may have gaps between its marks, so its centre is a mean and needn't be a level. Weight in a distant band can pull a mark far out, and the centre too.", "Densities of states are of both spins, and are converged to about 5%, except beside narrow peaks and in dips. Those at the Fermi level are averaged over about 0.1 eV, so beside a steep edge they take in its tail.", "The rest of the states lies in shells that aren't named, such as most elements' outer s, or in no orbital, as between the atoms. Most metals' empty p shells aren't projected on, so their neighbours' counts and shares take in part of that weight."], "structure": {"cell": {"a": 8.033, "b": 11.477, "c": 4.039}, "sites": [["Ni", "2a", 0, 0, 0], ["Ni", "4h", 0.2453, 0, 0.5], ["Cu", "4i", 0, 0.248, 0], ["Ga", "4j", 0, 0.1287, 0.5], ["Ga", "4j", 0, 0.3795, 0.5], ["Ga", "8p", 0.2404, 0.3765, 0]], "relaxed_in": "r²SCAN", "starting_structure": "a calculated one from the Alexandria database"}, "values": {"filled_shells": {"Ni 3d": {"electrons_per_atom": 8.9, "centre_eV": -2.3, "lower_mark_eV": -3.9, "upper_mark_eV": -1.2}, "Cu 3d": {"electrons_per_atom": 9.6, "centre_eV": -4.15, "lower_mark_eV": -5.2, "upper_mark_eV": -3.0}, "Ga 4s": {"electrons_per_atom": 1.1, "centre_eV": -6.99, "lower_mark_eV": -10.3, "upper_mark_eV": -2.3}, "Ga 4p": {"electrons_per_atom": 2.2, "centre_eV": -4.17, "lower_mark_eV": -8.9, "upper_mark_eV": -0.9}}, "states_at_the_fermi_level_per_eV_per_atom": 0.35, "mean_states_per_eV_per_atom_in_ranges_from_the_fermi_level": {"−1.5 to 0 eV": 0.43, "−0.3 to 0 eV": 0.35, "0 to 0.3 eV": 0.34, "0 to 1.5 eV": 0.28}, "shares_at_the_fermi_level_percent": {"Ga 4p": 47, "Ni 3d": 32, "Ga 4s": 11, "Cu 3d": 4, "the rest": 6}, "states_at_the_fermi_level_per_eV_per_atom_of_its_element": {"Ni 3d": 0.49, "Cu 3d": 0.089, "Ga 4s": 0.064, "Ga 4p": 0.27}}, "ground_state": {"method": "r²SCAN", "program": "our DFT code", "energy_above_hull_meV_per_atom": 47, "magnetic_order": "none"}, "notes_on_the_results": {"notes": ["Within 1.5 eV of the Fermi level the density of states, per eV and atom and averaged over about 0.1 eV, is highest (0.85) at −1.45 eV. Within 1.5 eV of the Fermi level it is lowest (0.23) at +0.80 eV."]}, "run_times": {"this_property": ["Our DFT code, r²SCAN single point with density of states (13 atoms, 324 k-points, 1,600-point k-mesh for the density of states): 64 s on 16 vCPUs (Intel Xeon)."]}}